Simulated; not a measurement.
{"formula": "Y2VO4(PO4)", "space_group": "I-4m2", "property": "refractive index and optical absorption", "method": {"name": "r²SCAN by independent particles, moved to HSE06's gap, without excitons, local fields, phonons or spin–orbit coupling", "program": "dft", "known_error": "In our tests on 54 crystals with direct gaps over 1.2 eV, it missed the refractive index measured below the gap by 3% on average, while Abbe numbers were about a quarter too high, and absorption near the edge was often only half the measured."}, "notes": ["The onsets share the error of HSE06's gap. In our tests on 35 oxides of early transition metals to which it gave over 4 eV, HSE06's gap was always wider than the measured one, mostly an edge of absorption, by 1.0 eV on average.", "The remaining notes are on the crystal's structure and ground state.", "In our tests on thirteen oxides of pentavalent V, the gap in r²SCAN was from 13% narrower than the measured one to 30% wider, and more often wider."], "structure": {"cell": {"a": 7.03, "c": 6.154}, "sites": [["Y", "2a", 0, 0, 0], ["Y", "2c", 0, 0.5, 0.25], ["V", "2b", 0, 0, 0.5], ["P", "2d", 0, 0.5, 0.75], ["O", "8i", 0.1846, 0, 0.6786], ["O", "8i", 0.3275, 0, 0.0938]], "relaxed_in": "r²SCAN", "starting_structure": "a calculated one, made by putting other elements into a structure from the Materials Project or the Crystallography Open Database and relaxing it with the learned potential PET-OMat"}, "values": {"refractive_index_at_long_wavelengths": 1.88, "electronic_permittivity": 3.54, "refractive_index_at_589_nm": 1.92, "refractive_index_at_589_nm_by_polarisation": {"across c": 1.87, "along c": 2.01}, "birefringence_at_long_wavelengths": 0.134, "birefringence_at_589_nm": 0.145, "abbe_number": 37, "onset_of_direct_absorption_at_1_per_μm_eV": 4.95, "onset_above_band_gap_eV": 0.28, "onset_of_direct_absorption_at_10_per_μm_eV": 5.3, "direct_absorption_at_589_nm_per_μm": 0, "efficiency_of_an_ideal_solar_cell_0.5_μm_thick_by_direct_absorption_percent": 0.0}, "ground_state": {"method": "r²SCAN", "program": "dft", "energy_above_hull_meV_per_atom": 6, "magnetic_order": "none"}, "notes_on_the_results": {"notes": ["Every transition is moved up by 1.24 eV, which makes the least direct gap 4.67 eV, as in HSE06. That is also its band gap.", "The transition across r²SCAN's least direct gap, at Γ, is weak: its Kane energy 2|p|²/m is 0.02 eV, as a mean over polarisations (0.00 across c and 0.05 along c). No transition at that point up to 3.0 eV higher has a mean Kane energy of 1 eV.", "Some polarisation reaches 1 per μm at 4.84 eV, and at 4.97 eV all of them do, a spread of 0.13 eV. By axis, it is first reached at 4.97 eV across c and 4.84 eV along c.", "Up to 12 eV, the mean ε₂, smoothed, has peaks of 2.0 at 5.5 eV, 2.9 at 6.3 eV, 4.3 at 8.6 eV and 5.3 at 10.1 eV."]}, "run_times": {"this_property": ["HSE06 single point (12 atoms, 32 k-points): 12 s on 16 vCPUs (AMD EPYC).", "r²SCAN single point with independent-particle optics, 2 runs (12 atoms, 5×5×5 k-mesh): 13 s (1 k-point for the optics, 34 empty bands) and 85 s (50 empty bands) on 4 vCPUs (AMD EPYC).", "Together these used 9.7 vCPU-minutes."]}}